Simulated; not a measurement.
{"formula": "LiNiPO4", "space_group": "Pnma", "property": "the electronic and static permittivities, Born charges and optical vibrations at Γ", "method": {"name": "the dielectric response, starting from the crystal as relaxed in r²SCAN+U (U = 2.4 eV on Ni)", "program": "our DFT code", "run_in": "r²SCAN+U, with HSE06's ε∞", "as_run": ["Our DFT code calculated the vibrations at Γ and the Born charges in r²SCAN+U, from the forces and the Berry phases with atoms moved, for the relaxed crystal, in its magnetic order. Perturbation theory here doesn't take that functional with spin, so the electronic permittivity is HSE06's, on the same structure. In our tests HSE06's electronic permittivity was 5% below the measured one in MnO, and 7 to 25% below PBEsol+U's in four oxides."], "by_quantity": ["birefringence: HSE06, on the structure from r²SCAN+U, of the electrons alone, at long wavelengths; in size", "electronic permittivity: HSE06, on the structure from r²SCAN+U", "refractive index: HSE06, on the structure from r²SCAN+U, of the electrons alone, at long wavelengths"], "in_general": "Perturbation theory gives the electronic permittivity and, except in most magnets, the Born charges. Where it can't take the ground state's functional, another stands in. Harmonic vibrations give the ions' part. Against measurements, r²SCAN's electronic permittivity was typically 5% off (HSE06's 2%), at worst 31% high or 66% low, and the top frequency 3%. Across 120 crystals, r²SCAN's static permittivity was typically 4% off below 20, and 21% above. Our DFT code gives the electrons' response and force constants. A repeat uses VASP. Our own scripts take slopes where runs give only forces or Berry phases, impose symmetry and sum rules, find the modes, and apply Gonze and Lee's formulas."}, "notes": ["Our DFT code calculated the vibrations at Γ and the Born charges in r²SCAN+U, from the forces and the Berry phases with atoms moved, for the relaxed crystal, in its magnetic order. Perturbation theory here doesn't take that functional with spin, so the electronic permittivity is HSE06's, on the same structure. In our tests HSE06's electronic permittivity was 5% below the measured one in MnO, and 7 to 25% below PBEsol+U's in four oxides."], "structure": {"cell": {"a": 10.036, "b": 5.852, "c": 4.676}, "sites": [["Li", "4a", 0, 0, 0], ["Ni", "4c", 0.2253, 0.25, 0.4828], ["P", "4c", 0.4065, 0.25, 0.917], ["O", "4c", 0.0496, 0.25, 0.703], ["O", "4c", 0.4017, 0.25, 0.2424], ["O", "8d", 0.165, 0.5417, 0.2758]], "relaxed_in": "r²SCAN+U (U = 2.4 eV on Ni)", "starting_structure": "a measured one from the Crystallography Open Database"}, "values": {"electronic_permittivity": "2.98 (in HSE06, on the structure from r²SCAN+U)", "static_permittivity": 7.2, "refractive_index": "1.727 (in HSE06, on the structure from r²SCAN+U)", "birefringence": "0.024 (in HSE06, on the structure from r²SCAN+U)", "lowest_optical_vibration_at_Γ_in_cm⁻¹": "114 (in r²SCAN+U)", "highest_vibration_at_Γ_without_the_longitudinal_shift_in_cm⁻¹": "1139 (in r²SCAN+U)", "highest_vibration_at_Γ_with_the_longitudinal_shift_in_cm⁻¹": 1179}, "notes_on_the_results": {"notes": ["Electronic permittivity ε∞, with the ions held: 3.02 along a, 2.94 along b and 2.99 along c, with a mean of 2.98. Well below the gap and above the vibrations, the mean gives a refractive index of 1.727, and the birefringence is 0.024.", "Born charges in e, as means over directions: Li +1.11 (principal values +0.84, +1.17 and +1.32), Ni +2.21, P +3.45, O1 −1.69 (principal values −2.51, −1.34 and −1.23), O2 −1.66 (principal values −2.50, −1.32 and −1.15), O3 −1.71 (principal values −2.31, −1.69 and −1.13).", "Static permittivity, with the ions free and the cell held: 7.42 along a, 7.19 along b and 7.04 along c, with a mean of 7.22. Of the 4.24 that the ions add to the mean, 0.86 comes from the vibration at 270 cm⁻¹ (kinetic energy 51% Li, 20% O, 18% Ni and 10% P), 0.65 from that at 222 cm⁻¹ (61% Li, 20% O and 12% Ni) and 0.50 from that at 367 cm⁻¹ (49% Li, 40% O and 11% Ni). The polar vibrations' mean frequency, weighted by what each adds and taken over inverse squares, is 316 cm⁻¹. That leaves out those under 222 cm⁻¹, which together add only 0.10.", "Optical vibrations at Γ, without the longitudinal shift, run from 114 to 1139 cm⁻¹, and number 81. The lowest one's kinetic energy is 54% Ni, 34% O and 12% P, and the highest one's 56% O and 42% P. With the field that a long polar wave brings, the highest frequency in any direction is 1179 cm⁻¹.", "For comparison, the crystal was relaxed again and calculated wholly in PBEsol, with a U of 6.2 eV on Ni. Its volume there is 0.2% larger. That gives a mean electronic permittivity of 3.25 and a static one of 7.66, with the lowest vibration at 110 cm⁻¹."]}, "run_times": {"this_calculation": ["Our DFT code, r²SCAN+U finite-difference Γ-point phonons with their ground state (28 atoms, 36 k-points, spin-polarised): 34 min on 16 vCPUs (Intel Xeon).", "Our DFT code, r²SCAN+U single point with Berry-phase polarisation, 26 runs (28 atoms, 60 k-points, spin-polarised): 50 s to 2.0 min each on 16 vCPUs, summing to 35 min.", "Our DFT code, HSE06 single point (28 atoms, 12 k-points, spin-polarised): 26 s on 16 vCPUs (AMD EPYC).", "Our DFT code, HSE06 DFPT permittivity and Born charges with their ground state (28 atoms, 12 k-points, spin-polarised): 9.9 min on 16 vCPUs (AMD EPYC).", "Our DFT code, PBEsol+U single point (28 atoms, 36 k-points, spin-polarised): 24 s on 4 vCPUs (AMD EPYC).", "Our DFT code, PBEsol+U single point (28 atoms, 144 k-points, spin-polarised): 18 s on 16 vCPUs (AMD EPYC).", "Our DFT code, PBEsol+U relaxation (28 atoms, 36 k-points, spin-polarised, 5 steps): 21 s on 16 vCPUs (Intel Xeon).", "Our DFT code, PBEsol+U single point with band energies, 2 runs (28 atoms, 144 k-points, spin-polarised): 19 s (bands at 25 k-points) and 58 s (bands at 72 k-points) on 16 vCPUs (AMD EPYC).", "Our DFT code, PBEsol+U DFPT Γ-point phonons, permittivity and Born charges with their ground state (28 atoms, 36 k-points, spin-polarised): 38 min on 16 vCPUs (Intel Xeon).", "Together these used 32 vCPU-hours."]}}